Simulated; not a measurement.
{"formula": "Ba5Cd2Sb4O2", "space_group": "C2/m", "property": "phonon spectrum", "method": {"name": "harmonic phonons by finite displacements in r²SCAN+rVV10", "program": "Our DFT code for the forces and phonopy 4.13 for the dynamical matrices, with our own scripts for the force constants, their interpolation and the sums", "known_error": "In our tests of r²SCAN, 11 of 136 crystals with a measured structure had an imaginary mode, and in 7 crystals whose lowest mode was at 20i to 73i cm⁻¹, VASP's lay within 9 cm⁻¹ of it. Those tests had phonopy's usual interpolation, and not this one, which hasn't been tested against measurement. It's least sure for the softest sound waves, which it can make too stiff or too soft, above all in layers, chains or molecules."}, "notes": ["The force constants are from frozen waves at 6 distinct wavevectors, on a superlattice that is at least 9 Å across. The softest waves were calculated again with more k-points.", "The band gap in r²SCAN+rVV10 is too small for Born charges, so the LO–TO splitting is left out near Γ, and the top of each band of modes may be too low. So may the highest frequency, and any gap between the bands may be too wide or not be real.", "The zone's boundary is listed only where a wave doubles the cell.", "A negative frequency is an imaginary one.", "Wavevectors q are in the reciprocal axes of the conventional cell.", "The values leave out spin–orbit coupling."], "caution": "Some of these results are doubtful; see the notes after them.", "structure": {"cell": {"a": 17.197, "b": 4.945, "c": 12.218, "beta": 132.47}, "sites": [["Ba", "2a", 0, 0, 0], ["Ba", "4i", 0.0268, 0, 0.7043], ["Ba", "4i", 0.3021, 0, 0.6507], ["Cd", "4i", 0.2612, 0, 0.1239], ["Sb", "4i", 0.3649, 0, 0.0097], ["Sb", "4i", 0.3926, 0, 0.4348], ["O", "4i", 0.126, 0, 0.3062]], "relaxed_in": "r²SCAN+rVV10", "starting_structure": "a measured one from the Crystallography Open Database"}, "values": {"has_imaginary_modes": true, "most_imaginary_frequency_cm-1": -18, "most_imaginary_at": "Γ", "highest_frequency_cm-1": 331, "optical_frequencies_at_gamma_cm-1": [-18, 45, 57, 59, 59, 63, 69, 69, 70, 71, 76, 79, 85, 91, 92, 97, 101, 106, 107, 109, 111, 114, 121, 128, 131, 133, 133, 133, 149, 152, 172, 208, 209, 214, 280, 296], "frequencies_at_zone_boundary_cm-1": {"q = (1, 0, 1/2)": [-16, 29, 42, 42, 43, 54, 57, 57, 64, 66, 68, 72, 75, 80, 81, 82, 91, 91, 98, 99, 99, 106, 108, 112, 114, 117, 125, 126, 137, 137, 143, 149, 153, 171, 207, 208, 209, 288, 331], "q = (1, 0, 0)": [-4, 45, 48, 50, 53, 54, 54, 57, 60, 63, 64, 70, 70, 79, 80, 84, 85, 93, 98, 99, 101, 104, 109, 110, 115, 116, 125, 130, 137, 142, 148, 152, 159, 171, 202, 207, 211, 293, 306], "q = (0, 0, 1/2)": [24, 30, 39, 40, 40, 56, 57, 63, 64, 64, 69, 70, 73, 76, 80, 84, 85, 86, 92, 104, 105, 106, 109, 111, 119, 126, 131, 131, 131, 134, 148, 158, 171, 174, 206, 211, 213, 282, 296], "q = (1/2, 1/2, 0)": [28, 35, 52, 57, 58, 59, 61, 63, 64, 68, 72, 72, 79, 81, 82, 84, 93, 99, 101, 104, 109, 112, 114, 118, 122, 126, 131, 134, 134, 136, 142, 152, 152, 171, 190, 261, 265, 301, 307], "q = (1/2, 1/2, 1/2)": [31, 35, 48, 49, 58, 58, 63, 64, 67, 71, 74, 77, 78, 80, 80, 83, 92, 96, 101, 105, 107, 111, 114, 116, 121, 128, 128, 134, 137, 138, 142, 150, 152, 171, 191, 257, 269, 301, 304]}, "dispersion_cm-1": {"(ζ, 0, 0)": {"ζ = 0": [-18, 0, 0, 0, 45, 57, 59, 59, 63, 69, 69, 70, 71, 76, 79, 85, 91, 92, 97, 101, 106, 107, 109, 111, 114, 121, 128, 131, 133, 133, 133, 149, 151, 172, 208, 209, 214, 280, 296], "ζ = 1/2*": [20, 32, 36, 41, 43, 51, 55, 58, 60, 62, 67, 70, 76, 80, 80, 86, 89, 92, 98, 101, 103, 106, 108, 112, 116, 119, 128, 131, 136, 138, 142, 149, 155, 172, 208, 210, 210, 291, 302], "ζ = 1": [-4, 45, 48, 50, 53, 54, 54, 57, 60, 63, 64, 70, 70, 79, 80, 84, 85, 93, 98, 99, 101, 104, 109, 110, 115, 116, 125, 130, 137, 142, 148, 152, 159, 171, 202, 207, 211, 293, 306]}, "(0, ζ, 0)": {"ζ = 0": [-18, 0, 0, 0, 45, 57, 59, 59, 63, 69, 69, 70, 71, 76, 79, 85, 91, 92, 97, 101, 106, 107, 109, 111, 114, 121, 128, 131, 133, 133, 133, 149, 151, 172, 208, 209, 214, 280, 296], "ζ = 1/2*": [31, 41, 44, 53, 56, 57, 61, 65, 68, 68, 74, 76, 78, 79, 83, 84, 95, 97, 102, 105, 106, 110, 112, 119, 124, 126, 131, 133, 136, 137, 142, 150, 152, 171, 190, 262, 264, 301, 305], "ζ = 1": [-4, 45, 48, 50, 53, 54, 54, 57, 60, 63, 64, 70, 70, 79, 80, 84, 85, 93, 98, 99, 101, 104, 109, 110, 115, 116, 125, 130, 137, 142, 148, 152, 159, 171, 202, 207, 211, 293, 306]}, "(0, 0, ζ)": {"ζ = 0": [-18, 0, 0, 0, 45, 57, 59, 59, 63, 69, 69, 70, 71, 76, 79, 85, 91, 92, 97, 101, 106, 107, 109, 111, 114, 121, 128, 131, 133, 133, 133, 149, 151, 172, 208, 209, 214, 280, 296], "ζ = 1/4*": [15, 22, 28, 39, 45, 52, 56, 61, 63, 64, 70, 71, 73, 74, 81, 86, 89, 90, 93, 99, 107, 109, 110, 110, 120, 127, 128, 131, 132, 133, 144, 149, 156, 172, 207, 210, 215, 281, 295], "ζ = 1/2": [24, 30, 39, 40, 40, 56, 57, 63, 64, 64, 69, 70, 73, 76, 80, 84, 85, 86, 92, 104, 105, 106, 109, 111, 119, 126, 131, 131, 131, 134, 148, 158, 171, 174, 206, 211, 213, 282, 296]}}, "density_of_states": {"bin_width_cm-1": 20, "percent_of_modes": [1, 4, 12, 18, 13, 15, 13, 8, 3, 2, 2, 1, 1, 3, 3, 1, 0], "percent_imaginary": 0.1}, "mean_frequency_cm-1": null, "zero_point_energy_meV_per_atom": null, "vibrational_entropy_J_per_K_mol_atoms": null, "isochoric_heat_capacity_J_per_K_mol_atoms": null}, "ground_state": {"method": "r²SCAN+rVV10", "program": "our DFT code", "energy_above_hull_meV_per_atom": 0, "magnetic_order": "none"}, "notes_on_the_results": {"notes": ["For the interpolation, each force constant is shared among its pair's periodic images, with weights that fall as the seventh power of their distance, and the shares are then adjusted to meet Born and Huang's conditions of rotational invariance and zero stress. That leaves the modes at the superlattice's own wavevectors as they were calculated.", "With so small a gap the electrons are smeared by 0.15 eV, as a metal's are, which can put some of them across it.", "There are imaginary modes at 3 of the 6 wavevectors that were calculated. The lowest calculated mode is 18i cm⁻¹ at Γ. It has 69% of its kinetic energy on Ba, 16% on O and 11% on Sb. O moves furthest. So the crystal would probably distort at 0 K, unless zero-point motion prevents it. Heat can make such a structure stable, which harmonic phonons can't show.", "The sums over the modes don't count as values, since they need every mode to be real. With every imaginary mode taken as a real one of the same size, the sums over the zone give a mean frequency of 115 cm⁻¹, a zero-point energy of 21.3 meV per atom, and at 298 K an entropy of 44.0 and a heat capacity of 24.1 J/(K·mol of atoms). The lowest gap in the spectrum runs from 174 to 188 cm⁻¹.", "The dispersion's lines are in the reciprocal axes of the conventional cell, and run from Γ up to the wave that doubles the primitive cell. A point with * is interpolated, which is least sure for the lowest branches, and can make a real mode imaginary, or an imaginary one real. On a superlattice under 10 Å across, a low mode with * can be off by half or more, as one was in our test of HfVGe. Without the LO–TO splitting, its longitudinal modes may be too low at ζ = 0, and any interpolated point is less sure.", "The remaining notes are on the crystal's structure and ground state.", "In r²SCAN+rVV10, a gap as narrow as this crystal's is often half the real one, or less."]}, "run_times": {"this_property": ["Our DFT code, r²SCAN+rVV10 single point, 170 runs: from 14 s (13 atoms, 128 k-points) to 3.4 min (26 atoms, 192 k-points) on 16 vCPUs, summing to 2.6 h.", "phonopy, phonon spectrum and thermal properties from given force constants (13 atoms): 2 s on 4 vCPUs (AMD EPYC).", "phonopy, phonon spectrum and thermal properties from given force constants (13 atoms): 3 s on 1 vCPU (Intel Xeon).", "phonopy, phonon density of states from given force constants (13 atoms): 1 s on 1 vCPU (Intel Xeon).", "phonopy, phonon dispersion from given force constants (13 atoms): 1 s on 1 vCPU (Intel Xeon).", "Together these used 41 vCPU-hours."]}}